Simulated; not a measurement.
{"formula": "Ga7AlAs8", "space_group": "F-43m", "property": "self-trapping of a carrier as a small polaron", "of": {"carrier": "hole"}, "method": {"name": "r²SCAN supercell at one k-point, searched from several distortions in PBEsol, with the carrier's self-interaction avoided by taking its energy from an orbital of the distorted, neutral cell and its forces from a run with a twentieth of it", "program": "VASP 6.6.1, with our DFT code for the permittivities", "known_error": "In 34 cases in oxides and halides, of which only three were free holes, it agreed with measurement on whether a carrier traps itself."}, "notes": ["A starting distortion around a single atom was calculated for As and Ga, and for no other element.", "Only a few of the crystal's bonds and sites were distorted, so a trap elsewhere isn't ruled out."], "values": {"trapping_energy_eV": 0.0}, "structure": {"cell": {"a": 11.337}, "sites": [["Ga", "4a", 0, 0, 0], ["Ga", "24g", 0.0002, 0.25, 0.25], ["Al", "4b", 0.5, 0.5, 0.5], ["As", "16e", 0.3751, 0.3751, 0.3751], ["As", "16e", 0.875, 0.875, 0.875]], "relaxed_in": "r²SCAN", "starting_structure": "an ordered model of a disordered alloy, made by putting other elements into a structure from the Materials Project or the Crystallography Open Database and relaxing it with the learned potential PET-OMat"}, "ground_state": {"method": "r²SCAN", "program": "our DFT code", "energy_above_hull_meV_per_atom": 1, "magnetic_order": "none"}, "notes_on_the_results": {"notes": ["The supercell has 64 atoms, and its images lie 11.3 Å apart. In that cell, at one mean-value k-point, away from Γ, VASP relaxed four starting distortions with PBEsol, in which none bound the hole, and then the likeliest of them with r²SCAN. In r²SCAN, at that k-point, the undistorted cell's highest filled orbital is 74% on As and 25% on Ga, counting only what lies within spheres about the atoms.", "No self-trapped hole was found. From the likeliest starting structure it spread too far to count as localised in both functionals, even when the forces that it exerts on the atoms were artificially increased. So the trapping energy is given as 0. A large polaron, wider than the cell, isn't ruled out.", "The remaining notes are on the crystal's structure and ground state.", "At its size, the gap in r²SCAN is typically 20 to 40% too narrow, by our tests, and can be under half the real one."]}, "run_times": {"this_property": ["Our DFT code, r²SCAN single point (16 atoms, 3×3×3 k-mesh): 10 s on 4 vCPUs (AMD EPYC).", "Our DFT code, r²SCAN DFPT Γ-point phonons, permittivity and Born charges with their ground state (16 atoms, 4×4×4 k-mesh, 7×7×7 k-mesh for the density and further k-points of its own for the field's response): 89 s on 16 vCPUs (AMD EPYC)."]}}